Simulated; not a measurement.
{"material": "amorphous Nb₆₁Ti₃₉ oxide", "family": "optical oxide films and glasses", "design": {"base": "Ti", "second": "Nb", "second_percent": 61, "third": null, "third_percent": 0, "fourth": null, "fourth_percent": 0}, "nominal_atomic_percent": {"Nb": 18.46, "O": 69.74, "Ti": 11.8}, "method": "One cell of this glass, which learned potentials quenched from the melt and DFT then relaxed. One cell's values scatter about the glass's. Springs kept the hot anions from pairing. So fast a quench leaves more disorder than a real glass has, and the composition may really crystallise or unmix. VASP then calculated the cells in r²SCAN+rVV10 at one k-point, without spin. A cell counts as relaxed if no force is over 0.15 eV/Å. A learned potential proposes how the ions follow a strain or a field, and directions in which it slides are pinned. That can leave one cell's modulus a fifth too high. The moduli are Voigt's averages, an upper bound. Neighbours are counted within 1.32 times the cation's usual distance to its three nearest anions, and their means are over the cations. The mean bond length averages each kind of bond's median. The formation energy is from the elements' crystals and molecules, whose runs had their own cutoff and k-meshes, with no correction. The electrons' responses are plain r²SCAN's. The spectrum is of independent electrons on a finer mesh, with the empty bands raised by HSE06's shift. Tauc's line is fitted where α is 30,000 to 200,000 per cm, and no gap is given where it ends well below the cells' lowest transitions. The index is at 633 nm, from ε∞ in a finite field, with that spectrum's dispersion.", "check_against_measurements": {"summary": "Against measurements on dense films and bulk glasses of oxides and oxynitrides, this method's mean error, and its root-mean-square error in a change, were: density 1% low and 5% (45 cases); Young's modulus 18% low and 21% (29 cases); index 1% high and 3% (34 cases); dielectric constant κ 3% low and 37% (76 cases); Tauc gap 13% low and 23% (31 cases, and 1 with no value). Over amorphous materials of all sorts, they were 1% high and 2% for 50 bond lengths, and 1% high and 13% for 53 coordination numbers. No formation energy or thermal conductivity was compared.", "properties": {"density": {"bar": "met", "least_change_taken_as_resolved": "12%"}, "Young's modulus": {"bar": "missed, with an error in a change of 21% (23% among films), against a bar of 11% and 64% for predicting no change", "least_change_taken_as_resolved": "26%"}, "refractive index": {"bar": "missed, with an error in a change of 4.1% among films, against a bar of 3.5% and 19% for predicting no change", "least_change_taken_as_resolved": "7%"}, "dielectric constant κ": {"bar": "missed, with an error in a change of 37% (45% among films), against a bar of 15% and 90% for predicting no change", "least_change_taken_as_resolved": "57%"}, "Tauc gap": {"bar": "missed, with an error in a change of 23%, against a bar of 9% and 39% for predicting no change", "least_change_taken_as_resolved": "26%"}, "mean bond length": {"bar": "missed, with an error in a change of 2.7% among films, against a bar of 2% and 22% for predicting no change", "least_change_taken_as_resolved": "4%"}, "mean coordination number": {"bar": "missed, with an error in a change of 13% (15% among films), against a bar of 10% and 69% for predicting no change", "least_change_taken_as_resolved": "17%"}}}, "atoms_in_the_cell": {"Nb": 18, "O": 69, "Ti": 12}, "density_g_per_cm3": 4.374, "youngs_modulus_gpa": 88.747, "mean_coordination": 5.633, "mean_bond_length_angstrom": 1.933, "formation_energy_ev_per_atom": -3.0, "static_dielectric_constant": 28.582, "refractive_index": 2.316, "tauc_gap_ev": 4.143, "bulk_modulus_gpa": 54.072, "shear_modulus_gpa": 36.18, "electronic_dielectric_constant": 5.061, "hse06_gap_between_levels_at_gamma_ev": 4.254, "failures": [], "structure_from_the_learned_potential": {"cubic_cell_side_angstrom": 10.802, "positions_angstrom": {"Nb": [[5.161, 0.033, 1.681], [5.063, 8.273, 7.821], [8.007, 7.104, 3.891], [7.284, 4.167, 1.141], [3.575, 7.173, 0.008], [7.057, 7.658, 1.038], [4.929, 2.398, 6.56], [7.641, 3.876, 5.597], [1.765, 1.908, 6.148], [8.716, 6.216, 8.848], [3.314, 4.719, 4.4], [0.742, 5.112, 1.942], [3.835, 1.077, 9.77], [6.887, 10.041, 5.807], [9.804, 9.081, 6.75], [10.198, 2.102, 4.217], [0.12, 5.205, 5.036], [10.641, 3.635, 10.123]], "O": [[1.552, 5.665, 3.707], [2.698, 8.388, 1.102], [1.862, 10.752, 6.337], [3.551, 0.348, 0.774], [8.269, 2.093, 4.858], [4.62, 1.136, 7.994], [6.347, 7.615, 3.199], [7.943, 7.453, 10.214], [5.368, 6.957, 0.811], [9.546, 0.729, 3.139], [7.529, 3.277, 2.694], [10.68, 1.883, 6.102], [7.224, 10.493, 3.881], [8.59, 10.512, 6.462], [7.127, 5.127, 9.749], [2.733, 5.789, 1.375], [9.927, 4.484, 0.87], [5.682, 0.775, 10.451], [5.502, 6.464, 7.748], [3.602, 3.793, 2.847], [3.362, 8.771, 7.297], [7.328, 5.504, 4.681], [2.186, 7.38, 9.547], [3.326, 2.779, 10.277], [10.75, 9.153, 5.134], [4.614, 9.365, 2.617], [2.68, 5.674, 7.554], [6.442, 9.51, 7.669], [8.417, 0.495, 9.149], [1.242, 4.606, 9.272], [0.703, 9.598, 2.583], [7.97, 2.774, 10.758], [9.566, 3.966, 5.469], [3.56, 1.822, 5.403], [7.076, 0.98, 1.829], [2.443, 10.74, 9.189], [9.448, 4.249, 8.912], [10.653, 10.318, 8.025], [5.407, 8.68, 5.552], [3.816, 5.275, 10.08], [4.778, 3.662, 8.255], [1.668, 3.821, 5.318], [4.266, 4.218, 5.908], [9.838, 6.295, 3.939], [6.043, 3.1, 4.755], [6.8, 3.159, 7.164], [1.144, 1.119, 4.131], [10.418, 6.547, 9.415], [8.869, 7.769, 7.701], [8.644, 8.448, 2.36], [10.722, 3.668, 3.248], [1.529, 3.73, 0.924], [7.815, 5.34, 7.244], [4.666, 8.395, 9.636], [6.007, 0.857, 5.774], [6.724, 9.533, 1.065], [0.304, 6.83, 1.367], [0.197, 9.439, 10.526], [0.037, 1.768, 9.991], [4.049, 6.416, 4.18], [2.798, 8.967, 4.386], [2.334, 2.657, 7.738], [9.056, 0.065, 0.634], [4.994, 1.248, 3.088], [0.789, 8.179, 7.466], [8.156, 8.305, 5.28], [0.149, 5.944, 6.672], [7.779, 5.944, 1.791], [5.465, 3.989, 0.992]], "Ti": [[4.45, 8.217, 4.052], [1.859, 9.695, 7.801], [0.869, 8.577, 1.125], [6.72, 1.67, 3.668], [6.253, 4.825, 8.218], [8.398, 10.315, 2.283], [1.323, 9.99, 4.243], [7.558, 1.028, 10.628], [10.12, 0.095, 9.761], [1.149, 6.516, 8.292], [3.522, 4.157, 0.915], [3.012, 4.298, 8.601]]}}, "structure_relaxed_by_dft": {"cubic_cell_side_angstrom": 10.835, "positions_angstrom": {"Nb": [[5.192, 0.016, 1.69], [5.081, 8.304, 7.859], [8.047, 7.14, 3.901], [7.291, 4.192, 1.121], [3.565, 7.195, 0.001], [7.068, 7.672, 1.039], [4.933, 2.41, 6.587], [7.661, 3.894, 5.61], [1.787, 1.894, 6.15], [8.753, 6.235, 8.893], [3.323, 4.721, 4.408], [0.726, 5.16, 1.968], [3.854, 1.079, 9.805], [6.914, 10.087, 5.826], [9.839, 9.109, 6.786], [10.228, 2.105, 4.227], [0.122, 5.207, 5.054], [10.679, 3.662, 10.181]], "O": [[1.561, 5.678, 3.721], [2.692, 8.413, 1.101], [1.862, 10.789, 6.378], [3.585, 0.316, 0.763], [8.294, 2.109, 4.85], [4.656, 1.154, 8.035], [6.37, 7.614, 3.229], [7.962, 7.468, 10.247], [5.368, 6.998, 0.798], [9.585, 0.716, 3.148], [7.508, 3.278, 2.674], [10.723, 1.885, 6.099], [7.251, 10.531, 3.895], [8.622, 10.544, 6.484], [7.142, 5.138, 9.8], [2.741, 5.827, 1.386], [9.932, 4.507, 0.884], [5.71, 0.786, 10.498], [5.511, 6.488, 7.799], [3.577, 3.805, 2.841], [3.375, 8.8, 7.312], [7.384, 5.516, 4.706], [2.211, 7.419, 9.543], [3.343, 2.784, 10.317], [10.795, 9.177, 5.169], [4.635, 9.384, 2.636], [2.696, 5.7, 7.564], [6.476, 9.523, 7.683], [8.453, 0.498, 9.18], [1.24, 4.606, 9.251], [0.698, 9.621, 2.618], [7.991, 2.774, 10.808], [9.596, 3.974, 5.488], [3.576, 1.801, 5.407], [7.119, 0.966, 1.831], [2.453, 10.793, 9.211], [9.472, 4.281, 8.973], [10.682, 10.35, 8.063], [5.433, 8.723, 5.553], [3.79, 5.295, 10.113], [4.793, 3.688, 8.285], [1.672, 3.837, 5.333], [4.266, 4.213, 5.932], [9.874, 6.267, 3.91], [6.069, 3.118, 4.761], [6.8, 3.193, 7.177], [1.156, 1.114, 4.149], [10.465, 6.563, 9.443], [8.914, 7.79, 7.735], [8.663, 8.463, 2.376], [10.767, 3.671, 3.262], [1.495, 3.799, 0.89], [7.843, 5.365, 7.296], [4.668, 8.441, 9.664], [6.037, 0.873, 5.81], [6.74, 9.554, 1.083], [0.291, 6.864, 1.372], [0.236, 9.49, 10.566], [0.03, 1.796, 10.025], [4.054, 6.421, 4.201], [2.813, 8.991, 4.412], [2.387, 2.657, 7.729], [9.083, 0.045, 0.632], [5.031, 1.246, 3.086], [0.787, 8.21, 7.502], [8.196, 8.322, 5.307], [0.145, 5.969, 6.69], [7.774, 5.959, 1.794], [5.462, 4.035, 0.982]], "Ti": [[4.474, 8.23, 4.07], [1.881, 9.711, 7.843], [0.868, 8.619, 1.145], [6.755, 1.692, 3.662], [6.274, 4.845, 8.257], [8.432, 10.345, 2.301], [1.334, 10.014, 4.276], [7.582, 1.027, 10.662], [10.156, 0.109, 9.797], [1.156, 6.528, 8.294], [3.523, 4.183, 0.904], [3.019, 4.308, 8.607]]}}, "run_times": ["melt and quench on the learned potential PET-MAD-S 1.6 (with VASP's single points, to correct its pressure), 5 runs (96 to 99 atoms): 7,840 to 8,962 s each on 4 vCPUs (AMD EPYC).", "r²SCAN+rVV10 relaxation in VASP, 6 runs (96 to 99 atoms): 415 to 1,875 s each on 16 vCPUs (AMD EPYC, Intel Xeon).", "r²SCAN response to a field in VASP, 4 runs (96 to 99 atoms): 1,986 to 3,618 s each on 16 vCPUs (AMD EPYC, Intel Xeon).", "r²SCAN+rVV10 force constants in VASP, 4 runs (96 to 99 atoms): 623 to 2,877 s each on 16 vCPUs (AMD EPYC, Intel Xeon).", "r²SCAN+rVV10 elastic constants in VASP, 5 runs (96 to 99 atoms): 1,219 to 2,781 s each on 16 vCPUs (AMD EPYC, Intel Xeon).", "HSE06 levels in VASP, 4 runs (96 to 99 atoms): 202 to 334 s each on 16 vCPUs (AMD EPYC, Intel Xeon).", "r²SCAN optical spectrum in VASP, 4 runs (96 to 99 atoms): 692 to 1,001 s each on 16 vCPUs (AMD EPYC, Intel Xeon).", "melt and quench on the learned potential PET-MAD-S 1.6 (96 atoms): 3,905 s on 4 vCPUs (Intel Xeon).", "r²SCAN+rVV10 elastic constants in VASP, with no result: 1,165 s on 16 vCPUs (AMD EPYC)."]}